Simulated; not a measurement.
{"formula": "RbAgGa2Br8", "space_group": "P-3", "property": "Bader charges", "method": {"name": "r²SCAN+rVV10, with Bader's analysis of the density", "program": "our DFT code", "known_error": "In our tests on over 100 crystals, our DFT code's and VASP's mean charges of an element differed by 0.01 e in the median, and by about 0.3 e at most, in perchlorates, where our DFT code's match a calculation with all the electrons."}, "notes": ["A Bader charge is not an oxidation state: in a salt it's usually smaller, and in an alloy it also counts how the atoms share the space.", "Our own script averages the atoms' charges, and gives any maximum of the density on a bond between two like atoms of a non-metal or metalloid to those atoms.", "The remaining notes are on the crystal's structure and ground state.", "r²SCAN+rVV10 puts Cu's and Ag's filled d levels too high, so such a compound's gap is typically 1 to 2 eV too narrow, and can close."], "structure": {"cell": {"a": 6.679, "c": 9.625}, "sites": [["Rb", "1a", 0, 0, 0], ["Ag", "1b", 0, 0, 0.5], ["Ga", "2d", "1/3", "2/3", 0.2479], ["Br", "2d", "1/3", "2/3", 0.0054], ["Br", "6g", -0.0048, 0.3364, 0.3219]], "relaxed_in": "r²SCAN+rVV10", "starting_structure": "a calculated one from the Alexandria database"}, "values": {"mean_charges_e": {"Rb": 0.89, "Ag": 0.55, "Ga": 1.39, "Br": -0.53}, "mean_basin_volumes_Å3": {"Rb": 31.1, "Ag": 19.9, "Ga": 12.8, "Br": 36.9}}, "ground_state": {"method": "r²SCAN+rVV10", "program": "our DFT code", "energy_above_hull_meV_per_atom": 0, "magnetic_order": "none"}, "run_times": {"this_property": ["Our DFT code, r²SCAN+rVV10 single point with Bader charges (12 atoms, 150 k-points): 11 s on 16 vCPUs (Intel Xeon)."]}}